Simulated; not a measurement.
{"formula": "KHgCoCl5", "space_group": "C2/c", "property": "band gap", "method": {"name": "HSE06, without phonons or spin–orbit coupling, but for the values that name the coupling", "program": "dft", "known_error": "In our tests on 44 magnetic insulators of 3d metals, HSE06 missed the measured gap, mostly an edge of absorption, by 0.7 eV on average, and was usually too wide."}, "notes": ["Whether the gap is direct is judged in the zone of the magnetic cell, which is twice as large as the crystal's primitive cell and folds its bands.", "Excitations within a partly filled d shell can absorb light far below this gap.", "That is with the moments along c, and is only an estimate, since a magnet's band edges may be other states in the two methods.", "The remaining notes are on the crystal's structure and ground state.", "r²SCAN+U+rVV10 can choose the wrong magnetic order, or give one to a crystal that really has none."], "structure": {"cell": {"a": 8.693, "b": 11.793, "c": 8.97, "beta": 111.66}, "sites": [["K", "4e", 0, 0.3564, 0.25], ["Hg", "4a", 0, 0, 0], ["Co", "4e", 0, 0.6832, 0.25], ["Cl", "4e", 0, 0.0917, 0.25], ["Cl", "8f", 0.1291, 0.2091, 0.622], ["Cl", "8f", 0.1746, 0.4276, 0.9502]], "relaxed_in": "r²SCAN+U+rVV10 (U = 2.3 eV on Co)", "starting_structure": "a calculated one from the Alexandria database"}, "values": {"band_gap_eV": 3.15, "gap_type": "indirect", "least_direct_gap_eV": 3.38, "band_gap_with_spin_orbit_eV": 3.13, "sizes_of_the_largest_moments_within_atomic_spheres_μB": {"Co": 2.6}}, "ground_state": {"method": "r²SCAN+U+rVV10", "program": "dft", "energy_above_hull_meV_per_atom": 41, "band_gap_eV": 2.38, "band_gap_with_spin_orbit_eV": 2.36, "magnetic_order": "antiferromagnetic"}, "notes_on_the_results": {"notes": ["The gap with spin–orbit coupling is HSE06's, less the 0.02 eV that the coupling takes from the gap in r²SCAN+U+rVV10 on this structure."]}, "run_times": {"this_property": ["HSE06 single point with band energies (32 atoms, 8 k-points, bands at 5 k-points, spin-polarised): 2.4 min on 32 vCPUs (Intel Xeon)."]}}